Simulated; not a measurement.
{"formula": "YBO3", "space_group": "C2/c", "property": "relaxed structure and formation energy", "method": {"name": "r²SCAN", "program": "dft", "known_error": "On oxides and halides in our tests, it missed measured formation enthalpies by 0.07 eV per atom and volumes by 1% on average. Its competing phases and elements may have used one too. Put on one zero, their energies agreed within 0.13 meV per atom in nine of ten, but about one magnetic run in fifty ended in another state."}, "notes": ["A learned potential took the relaxation's first steps, and DFT finished it. No distortion of lower symmetry was looked for, except any that an order of spins or orbitals brings, so the crystal may be unstable against one.", "The hull is built from a list of measured and predicted phases of these elements, in the same method. Most of those were relaxed by a learned potential and then loosely by DFT, which in a few left the potential's cell as it was.", "In our tests the cohesive energies of 22 transition metals missed by 0.4 eV per atom on average, and a compound carries its elements' errors in proportion.", "A label such as Y1 counts that element's sites, in the structure's order.", "The formation energy is relative to hcp Y (ferromagnetic in r²SCAN, unlike the real metal; the moments lower that metal by about 40 meV per Y atom), α-rhombohedral B and O₂ molecules.", "The gap in r²SCAN is typically 20 to 30% too narrow, by our tests."], "structure": {"cell": {"a": 11.325, "b": 6.55, "c": 9.562, "beta": 112.83}, "sites": [["Y", "4c", 0.25, 0.25, 0], ["Y", "8f", 0.0856, 0.2438, 0.4993], ["B", "4e", 0, 0.8235, 0.25], ["B", "8f", 0.1197, 0.4626, 0.2468], ["O", "4e", 0, 0.3662, 0.25], ["O", "8f", 0.0482, 0.0667, 0.8915], ["O", "8f", 0.1078, 0.309, 0.748], ["O", "8f", 0.1256, 0.4083, 0.1029], ["O", "8f", 0.2222, 0.4075, 0.388]], "relaxed_in": "r²SCAN", "before_relaxation": {"source": "a calculated one from the Open Quantum Materials Database", "space_group": "C2/c", "cell": {"a": 11.294, "b": 6.53, "c": 9.582, "beta": 112.73}, "sites": [["Y", "4c", 0.25, 0.25, 0], ["Y", "8f", 0.0855, 0.2443, 0.4993], ["B", "4e", 0, 0.8241, 0.25], ["B", "8f", 0.1201, 0.4623, 0.2469], ["O", "4e", 0, 0.3646, 0.25], ["O", "8f", 0.048, 0.0659, 0.8917], ["O", "8f", 0.1086, 0.3082, 0.7483], ["O", "8f", 0.1261, 0.4081, 0.103], ["O", "8f", 0.2227, 0.4071, 0.3883]]}}, "values": {"formation_energy_eV_per_atom": -3.378, "energy_above_hull_meV_per_atom": 0, "cohesive_energy_eV_per_atom": 7.14, "band_gap_eV": 5.98, "gap_is_direct": false, "least_direct_gap_eV": 5.99, "density_g_per_cm3": 4.5, "volume_Å3_per_atom": 10.9, "magnetic_order": "none", "dimensions_of_bonding": 3, "is_polar": false, "nearest_neighbours_Å": {"B–O": 1.44, "Y–O": 2.24}, "neighbours": {"Y1 and Y2": "8 O at 2.24 to 2.46 Å", "B1 and B2": "4 O at 1.44 to 1.51 Å", "O1 and O3": "2 B at 1.50 to 1.51 Å (130 to 131° apart) and 2 Y at 2.33 to 2.35 Å", "O2, O4 and O5": "1 B at 1.44 to 1.45 Å and 3 Y at 2.24 to 2.46 Å"}, "shortest_distances_of_other_pairs_Å": {"Y–Y": 3.72}, "lowest_mixture_of_other_formulas": [{"formula": "Y2B4O9", "space_group": "P-1", "share_of_atoms": 0.75, "formation_energy_eV_per_atom": -3.103, "structure_is_by_analogy": true}, {"formula": "Y2O3", "space_group": "Ia-3", "share_of_atoms": 0.25, "formation_energy_eV_per_atom": -3.871, "structure_is_from": "the Materials Project"}], "energy_above_that_mixture_meV_per_atom": -83}, "measured": ["Measured on YBO3 (Cmcm): volume 10.89 Å³/atom (diffraction)."], "notes_on_the_results": {"notes": ["Through its 8 O, each Y shares edges with 6 Y and 4 B, and corners with 2 Y and 2 B. Through its 4 O, each B shares edges with 4 Y, and corners with 2 Y and 2 B (B–O–B 130 to 131°).", "Another structure of this formula, one from the Materials Project in space group Cmcm, lies 1 meV per atom above the crystal, which counts as a tie, and has nearly the same volume.", "The relaxed crystal is itself among the listed phases, one built by analogy with a form of ErBO₃.", "No moments survive from a start with parallel spins.", "The band gap is indirect, from a point near k = (0.45, 0.03, 0.15) to the zone-boundary point k = (1, 0, 0). The least direct gap lies at the zone-boundary point k = (1, 0, 0). Here k is in the reciprocal axes of the conventional cell."]}, "run_times": {"relaxation_and_ground_state": ["The learned potential PET-MAD, first guess at the structure, which DFT may not use (30 atoms): 12 s on 4 vCPUs (Intel Xeon).", "r²SCAN single point, 2 runs (30 atoms): 11 s (144 k-points) and 12 s (30 k-points, spin-polarised) on 16 vCPUs (AMD EPYC).", "r²SCAN relaxation (30 atoms, 30 k-points, 5 steps): 9 s on 16 vCPUs (AMD EPYC).", "r²SCAN single point with band energies, 2 runs (30 atoms, 30 k-points): 9 s (bands at 21 k-points) and 16 s (bands at 78 k-points) on 16 vCPUs (AMD EPYC).", "Together these used 16 vCPU-minutes."]}}